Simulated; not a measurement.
{"formula": "Sc3Zr2", "space_group": "C2/m", "property": "plasma frequency and Fermi velocity", "method": {"name": "r²SCAN", "program": "The DFT code and BoltzTraP2 26.3.1", "known_error": "In our tests on 28 metals, its plasma frequencies missed the measured ones by 13% in the median and were mostly too high, most of all in the magnets Fe and FeSn, at 1.7 and 2.6 times the measured."}, "notes": ["BoltzTraP2 interpolated the bands from 636 irreducible k-points. The sums over the Fermi surface are at 300 K, without spin–orbit coupling. The plasma frequency is Drude's, unscreened. All electrons are taken to have one mean free path λ, which isn't calculated. Correlations that make electrons heavier are left out.", "These are the figures of the magnetic order that is given, and can change much with that order.", "The remaining notes are on the crystal's structure and ground state.", "r²SCAN can give a metal moments that are too large, or that the real one lacks, and can choose the wrong order."], "caution": "The crystal's structure or ground state is in some doubt; see the notes after the results.", "structure": {"cell": {"a": 15.475, "b": 3.204, "c": 10.317, "beta": 108.88}, "sites": [["Sc", "4i", 0.0614, 0, 0.1608], ["Sc", "4i", 0.2457, 0, 0.7473], ["Sc", "4i", 0.3579, 0, 0.0678], ["Zr", "4i", 0.0478, 0, 0.6422], ["Zr", "4i", 0.35, 0, 0.5356]], "relaxed_in": "r²SCAN", "starting_structure": "a calculated one from the Alexandria database"}, "values": {"plasma_frequency_eV": 2.18, "rms_fermi_velocity_1e5_m_per_s": 2.36, "resistivity_times_mean_free_path_1e-16_ohm_m2": 26.2, "lowest_plasma_frequency_eV": 1.69, "highest_plasma_frequency_eV": 2.79, "resistivity_times_mean_free_path_along_best_axis_1e-16_ohm_m2": 17.2, "resistivity_times_mean_free_path_along_worst_axis_1e-16_ohm_m2": 38.8, "spin_polarisation_of_current_percent": 9}, "ground_state": {"method": "r²SCAN", "program": "dft", "energy_above_hull_meV_per_atom": 36, "magnetic_order": "ferromagnetic", "kind_of_order_is_decided_in_this_method": false}, "notes_on_the_results": {"notes": ["The plasma frequency is 2.79 eV along b, 1.90 at 17° from a and 1.69 at 17° from the normal to the ab plane, with a root mean square of 2.18.", "The resistivity times λ is 17.2 × 10⁻¹⁶ Ω m² along b, 32.8 at 17° from a and 38.8 at 17° from the normal to the ab plane, with a harmonic mean of 26.2.", "The mean plasma frequency is 1.61 eV for the majority spin and 1.47 eV for the minority spin, which add in squares. In these sums the two spins have 0.39 and 0.40 states per eV and atom, with root-mean-square velocities of 2.48 and 2.23 × 10⁵ m/s. With one relaxation time, the current's spin polarisation is 9%, in favour of the majority spin.", "The remaining notes are on the crystal's structure and ground state.", "Another structure of this formula, one built by analogy with a form of Sc₃Hf₂, in space group C2/c, lies 17 meV per atom below the crystal.", "The magnetic order is undecided, since the lowest states are too close to rank with confidence."]}, "run_times": {"this_property": ["r²SCAN single point with band energies, 5 runs (10 atoms, 432 k-points, spin-polarised): from 38 s (bands at 88 k-points) to 57 s (bands at 320 k-points) on 16 vCPUs (AMD EPYC), summing to 3.8 min.", "BoltzTraP2, band interpolation and Boltzmann transport, 3 runs (10 atoms): from 4 s (20 bands, 88 irreducible k-points) to 5 s (21 bands, 636 irreducible k-points) on 4 vCPUs (AMD EPYC), summing to 14 s.", "Together these used 62 vCPU-minutes."]}}